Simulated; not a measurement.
{"formula": "Mo2Fe", "space_group": "I4/mcm", "property": "optical response and colour of a metal", "method": {"name": "r²SCAN", "program": "dft", "known_error": "In our tests on 21 metals, its reflectance near 633 nm missed the measured one by 4 percentage points in the median, but by 19 to 28 in copper, TiN and AuAl₂, and in an earlier test by 38 in VN."}, "notes": ["The spectrum is that of independent particles, without local fields or spin–orbit coupling. The free electrons' damping isn't calculated, but taken as 0.1 eV. The transitions between bands are smeared by 0.1 eV, and their lifetimes, which would smooth peaks and dips, are left out.", "A reflectance is a flat surface's at normal incidence, and the colour is that of its mirror reflection in daylight. They and ε are means over polarisations. The film is free-standing and has that mean ε, and the sunlight is AM1.5G. The sphere is far smaller than the wavelength, and a value for a range is a mean over photon energy. The dip is the lowest clear local minimum from 390 to 750 nm, and its place is only rough.", "These are the figures of the magnetic order that is given, and can change much with that order. The plasma energy and colour can be far off if the moments are false.", "The lowest plasmon is taken as the first energy at which ε₁ rises through zero with an ε₂ under 2, or under 5 if that zero is sharp. The strongest peak of energy loss can lie far higher. Over 8 eV ε₁ often grazes zero, so the plasmon can be many eV wide, and another zero could have counted. Its energy hasn't been tested against measurement.", "The remaining notes are on the crystal's structure and ground state.", "r²SCAN puts the magnetic metals Cr, Fe and Co too low in energy beside many of their compounds, so one that has been made can seem unstable, most of all where that element is among its competing phases.", "r²SCAN can give a metal moments that are too large, or that the real one lacks, and can choose the wrong order."], "caution": "The crystal's structure or ground state is in some doubt; see the notes after the results.", "structure": {"cell": {"a": 5.898, "c": 4.866}, "sites": [["Mo", "8h", 0.1573, 0.6573, 0], ["Fe", "4a", 0, 0, 0.25]], "relaxed_in": "r²SCAN", "starting_structure": "a calculated one from the Alexandria database"}, "values": {"unscreened_plasma_energy_of_free_electrons_eV": 3.11, "least_unscreened_plasma_energy_over_polarisations_eV": 2.99, "polarisation_of_plasmon_and_onset": "none, as they are those of the mean ε", "lowest_plasmon_eV": 11.37, "interband_onset_eV": null, "reflectance_percent": {"450 nm": 59, "550 nm": 59, "633 nm": 61, "650 nm": 62}, "permittivity_at_633_nm": {"ε1": 3.6, "ε2": 36}, "dip_in_reflectance": {"wavelength_nm": 480, "reflectance_percent": 58}, "interband_ε2": {"0.5 eV": 109, "0.75 eV": 81, "1 eV": 57, "1.25 eV": 46, "1.5 eV": 41, "2 eV": 35, "3 eV": 30, "5 eV": 12}, "colour_CIELAB": {"L*": 82, "a*": 1, "b*": 1, "C*": 1}, "sunlight_absorbed_by_an_opaque_piece_percent": 36, "daylight_through_a_10_nm_film_percent": 12, "width_of_hyperbolic_range_eV": 0.0, "absorption_of_a_small_sphere_in_water_um2_per_um3": {"400 to 700 nm": 7.8, "700 to 1350 nm": 3.1}, "mean_interband_ε2_from_800_to_2500_nm": 63}, "ground_state": {"method": "r²SCAN", "program": "dft", "energy_above_hull_meV_per_atom": 265, "magnetic_order": "antiferromagnetic"}, "notes_on_the_results": {"notes": ["The free electrons' plasma energy is 3.11 eV (3.2 across c and 3.0 along c). The mean ε₁ first rises through zero at 1.03 eV, but with an ε₂ of 56 that is too damped to count as a plasmon. The lowest zero that is sharp, or has little loss, is the plasmon at 11.37 eV.", "The mean ε₂ of the transitions between bands is already over 1 at 0.3 eV, the lowest energy that is looked at, so no onset is given. A clear window, in which it stays under 1 just above the plasmon, is looked for only where the plasmon lies under 5 eV.", "At 633 nm, depending on the polarisation, it reflects 62% across c and 60% along c, a contrast of 2 points.", "The absorption of a small sphere of it in water has no strong, clear peak between 0.5 and 5 eV, but rises to 30 μm² per μm³ by 5 eV. The sphere's plasmon needs ε₁ near −3.5 and a small ε₂.", "From 0.91 eV to 1.27 eV, ε₁ is negative for one polarisation and positive for another, and that is the widest of several such stretches. But to count as hyperbolic it has to be larger in size than ε₂ in both, and no such range is 0.05 eV wide. Within that stretch it comes nearest at 1.16 eV, where ε is 6.3 + 48i across c and −6.9 + 52i along c.", "The remaining notes are on the crystal's structure and ground state.", "Another structure of this formula, one built by analogy with a form of Mo₂Ru, in space group P4_2/mnm, lies 170 meV per atom below the crystal."]}, "run_times": {"this_property": ["r²SCAN single point with independent-particle optics (12 atoms, 500 k-points, 203 bands, k·p interpolation between the k-points, spin-polarised): 2.0 min on 16 vCPUs (Intel Xeon)."]}}